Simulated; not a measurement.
{"formula": "Na3Fe2S4", "space_group": "Pnma", "property": "phonon spectrum", "method": {"name": "harmonic phonons by finite displacements in r²SCAN", "program": "The DFT code for the forces and phonopy 4.13 for the interpolation, with our own scripts for the force constants and sums", "known_error": "In our tests of r²SCAN on magnetic insulators, mostly with a U, the highest optical frequency at Γ, without any longitudinal shift, was typically 1% from the measured one and at worst 35% (17 crystals), and the entropy, which lacks the spins' part, up to 22% too low (4)."}, "notes": ["The force constants are from frozen waves at 8 distinct wavevectors, on a superlattice that is at least 13 Å across.", "The LO–TO splitting is from Born charges and ε∞ found by perturbation theory with PBEsol+U, on the crystal as relaxed in PBEsol+U, with a U of 3.5 eV on Fe, so the longitudinal modes and the highest frequency are less sure than the rest.", "The optical frequencies at Γ are without the shift of the longitudinal modes.", "The sums over the modes are given whether or not the crystal survives to each temperature, and leave out anharmonicity, thermal expansion and the spins' part.", "An instability between the calculated wavevectors could be missed, as could a weak one to a uniform strain.", "The Debye temperature is that of a Debye spectrum with the same mean frequency, and can lie far from the usual one, which rests on the sound waves.", "The dispersion's lines are in the reciprocal axes of the conventional cell, and run from Γ up to the wave that doubles the primitive cell. A point with * is interpolated, which is least sure for the lowest branches, and can make a real mode imaginary. At ζ = 0 the longitudinal modes have their shift for that direction. Only the lowest and the highest modes are listed, and … stands for the rest.", "Wavevectors q are in the reciprocal axes of the conventional cell.", "The remaining notes are on the crystal's structure and ground state.", "A real form can lie above another if it is made at high pressure or temperature. DFT can also misrank two forms, as r²SCAN puts rutile above anatase, and hcp Co above bcc.", "r²SCAN can choose the wrong magnetic order, or give one to a crystal that really has none."], "caution": "The crystal's structure or ground state is in some doubt; see the notes after the results.", "structure": {"cell": {"a": 6.623, "b": 10.546, "c": 10.68}, "sites": [["Na", "4c", 0.0793, 0.25, 0.2343], ["Na", "8d", 0.0334, 0.086, 0.853], ["Fe", "8d", 0.0442, 0.1202, 0.5306], ["S", "4c", 0.2985, 0.25, 0.463], ["S", "4c", 0.3677, 0.25, 0.8398], ["S", "8d", 0.1671, 0.555, 0.6306]], "relaxed_in": "r²SCAN", "starting_structure": "a measured one from the Crystallography Open Database"}, "values": {"has_imaginary_modes": false, "highest_frequency_cm-1": 386, "optical_frequencies_at_gamma_cm-1": [49, 53, 62, 63, 71, 75, 76, 78, 80, 81, 89, 93, 96, 97, 101, 102, 103, 104, 105, 109, 113, 114, 116, 119, 120, 122, 125, 130, 131, 131, 131, 131, 131, 133, 135, 138, 140, 141, 144, 145, 145, 145, 151, 152, 153, 155, 155, 158, 159, 160, 162, 166, 168, 171, 172, 173, 175, 177, 178, 180, 180, 181, 185, 187, 189, 196, 200, 201, 206, 216, 223, 226, 229, 257, 260, 266, 269, 271, 271, 272, 272, 288, 289, 291, 293, 297, 297, 300, 302, 338, 338, 338, 338, 348, 350, 350, 354, 355, 356, 360, 362, 369, 377, 378, 382], "highest_longitudinal_frequency_at_gamma_cm-1": 386, "frequencies_at_zone_boundary_cm-1": {"q = (0, 0, 1/2)": [30, 30, 35, 35, 57, 57, 70, 70, 73, 73, 84, 84, 87, 87, 87, 87, 100, 100, 100, 100, 108, 108, 109, 109, 113, 113, 121, 121, 124, 124, 126, 126, 129, 129, 131, 131, 136, 136, 140, 140, 143, 143, 144, 144, 152, 152, 153, 153, 159, 159, 160, 160, 161, 161, 167, 167, 172, 172, 175, 175, 178, 178, 180, 180, 189, 189, 190, 190, 199, 199, 204, 204, 222, 222, 229, 229, 259, 259, 267, 267, 272, 272, 273, 273, 288, 288, 293, 293, 297, 297, 300, 300, 338, 338, 341, 341, 350, 350, 354, 354, 358, 358, 361, 361, 377, 377, 381, 381], "q = (0, 1/2, 0)": [38, 38, 39, 39, 54, 54, 71, 71, 74, 74, 81, 81, 84, 84, 93, 93, 99, 99, 101, 101, 114, 114, 115, 115, 117, 117, 120, 120, 121, 121, 122, 122, 127, 127, 129, 129, 130, 130, 133, 133, 142, 142, 147, 147, 150, 150, 153, 153, 153, 153, 162, 162, 163, 163, 170, 170, 174, 174, 175, 175, 180, 180, 180, 180, 186, 186, 187, 187, 191, 191, 208, 208, 212, 212, 225, 225, 265, 265, 266, 266, 271, 271, 275, 275, 292, 292, 295, 295, 298, 298, 304, 304, 332, 332, 339, 339, 350, 350, 351, 351, 358, 358, 370, 370, 372, 372, 375, 375], "q = (1/2, 0, 1/2)": [43, 43, 53, 53, 57, 57, 79, 79, 84, 84, 87, 87, 88, 88, 97, 97, 98, 98, 102, 102, 104, 104, 106, 106, 112, 112, 112, 112, 121, 121, 124, 124, 125, 125, 131, 131, 136, 136, 140, 140, 141, 141, 143, 143, 147, 147, 149, 149, 149, 149, 159, 159, 164, 164, 168, 168, 169, 169, 179, 179, 180, 180, 185, 185, 186, 186, 199, 199, 203, 203, 207, 207, 216, 216, 218, 218, 259, 259, 269, 269, 269, 269, 272, 272, 289, 289, 292, 292, 298, 298, 298, 298, 340, 340, 341, 341, 351, 351, 353, 353, 356, 356, 361, 361, 376, 376, 384, 384], "q = (0, 1/2, 1/2)": [44, 44, 50, 50, 52, 52, 55, 55, 78, 78, 84, 84, 95, 95, 96, 96, 99, 99, 103, 103, 107, 107, 109, 109, 114, 114, 117, 117, 121, 121, 125, 125, 126, 126, 131, 131, 132, 132, 135, 135, 140, 140, 145, 145, 146, 146, 155, 155, 156, 156, 159, 159, 164, 164, 171, 171, 174, 174, 178, 178, 180, 180, 181, 181, 186, 186, 188, 188, 192, 192, 205, 205, 212, 212, 226, 226, 265, 265, 266, 266, 272, 272, 274, 274, 295, 295, 295, 295, 299, 299, 301, 301, 333, 333, 335, 335, 349, 349, 354, 354, 359, 359, 369, 369, 373, 373, 375, 375], "q = (1/2, 0, 0)": [48, 48, 48, 48, 51, 51, 76, 76, 81, 81, 87, 87, 90, 90, 96, 96, 102, 102, 102, 102, 104, 104, 107, 107, 110, 110, 118, 118, 120, 120, 125, 125, 131, 131, 134, 134, 134, 134, 138, 138, 140, 140, 144, 144, 145, 145, 147, 147, 148, 148, 153, 153, 165, 165, 168, 168, 172, 172, 178, 178, 180, 180, 185, 185, 187, 187, 200, 200, 204, 204, 209, 209, 213, 213, 218, 218, 260, 260, 269, 269, 269, 269, 272, 272, 288, 288, 293, 293, 297, 297, 297, 297, 339, 339, 342, 342, 353, 353, 353, 353, 356, 356, 362, 362, 377, 377, 383, 383], "q = (1/2, 1/2, 0)": [51, 51, 51, 51, 75, 75, 75, 75, 81, 81, 81, 81, 93, 93, 93, 93, 96, 96, 96, 96, 107, 107, 107, 107, 115, 115, 115, 115, 120, 120, 120, 120, 128, 128, 128, 128, 133, 133, 133, 133, 144, 144, 144, 144, 147, 147, 147, 147, 157, 157, 157, 157, 164, 164, 164, 164, 176, 176, 176, 176, 180, 180, 180, 180, 191, 191, 191, 191, 206, 206, 206, 206, 215, 215, 215, 215, 264, 264, 264, 264, 273, 273, 273, 273, 294, 294, 294, 294, 297, 297, 297, 297, 331, 331, 331, 331, 354, 354, 354, 354, 369, 369, 369, 369, 372, 372, 372, 372], "q = (1/2, 1/2, 1/2)": [51, 51, 51, 51, 78, 78, 78, 78, 81, 81, 81, 81, 96, 96, 96, 96, 98, 98, 98, 98, 105, 105, 105, 105, 110, 110, 110, 110, 120, 120, 120, 120, 127, 127, 127, 127, 133, 133, 133, 133, 143, 143, 143, 143, 148, 148, 148, 148, 157, 157, 157, 157, 169, 169, 169, 169, 176, 176, 176, 176, 180, 180, 180, 180, 189, 189, 189, 189, 206, 206, 206, 206, 215, 215, 215, 215, 264, 264, 264, 264, 273, 273, 273, 273, 293, 293, 293, 293, 298, 298, 298, 298, 331, 331, 331, 331, 353, 353, 353, 353, 369, 369, 369, 369, 373, 373, 373, 373]}, "dispersion_cm-1": {"(ζ, 0, 0)": {"ζ = 0": [0, 0, 0, 49, 53, 63, 64, 71, 75, 77, 78, 80, 81, 89, 93, 96, 97, "…", 368, 369, 377, 378, 386], "ζ = 1/4*": [27, 29, 51, 53, 55, 59, 62, 65, 76, 78, 81, 83, 86, 93, 95, "…", 364, 371, 379, 379, 385], "ζ = 1/2": [48, 48, 48, 48, 51, 51, 76, 76, 81, 81, 87, 87, 90, 90, 96, 96, 102, 102, 102, 102, 104, 104, 107, 107, 110, 110, 118, 118, 120, 120, "…", 353, 353, 356, 356, 362, 362, 377, 377, 383, 383]}, "(0, ζ, 0)": {"ζ = 0": [0, 0, 0, 49, 53, 62, 66, 71, 75, 77, 80, 80, 81, 89, 93, 96, 97, "…", 364, 369, 377, 378, 382], "ζ = 1/4*": [19, 19, 38, 51, 58, 58, 59, 62, 71, 78, 79, 82, 86, 91, 94, "…", 368, 368, 375, 376, 380], "ζ = 1/2": [38, 38, 39, 39, 54, 54, 71, 71, 74, 74, 81, 81, 84, 84, 93, 93, 99, 99, 101, 101, 114, 114, 115, 115, 117, 117, 120, 120, 121, 121, "…", 351, 351, 358, 358, 370, 370, 372, 372, 375, 375]}, "(0, 0, ζ)": {"ζ = 0": [0, 0, 0, 49, 53, 62, 63, 71, 75, 77, 78, 80, 81, 89, 93, 96, 97, "…", 362, 377, 377, 378, 382], "ζ = 1/4*": [17, 18, 29, 47, 47, 62, 65, 74, 74, 75, 75, 81, 86, 89, 90, "…", 362, 377, 377, 379, 381], "ζ = 1/2": [30, 30, 35, 35, 57, 57, 70, 70, 73, 73, 84, 84, 87, 87, 87, 87, 100, 100, 100, 100, 108, 108, 109, 109, 113, 113, 121, 121, 124, 124, "…", 354, 354, 358, 358, 361, 361, 377, 377, 381, 381]}}, "density_of_states": {"bin_width_cm-1": 20, "percent_of_modes": [0, 1, 4, 4, 8, 10, 11, 10, 9, 7, 5, 1, 0, 7, 7, 1, 3, 5, 5, 1]}, "mean_frequency_cm-1": 190, "mean_frequency_by_element_cm-1": {"Na": 142, "Fe": 200, "S": 220}, "debye_temperature_of_the_mean_frequency_K": 364, "widest_gap_cm-1": 27, "branch_groups": [{"branches": 76, "range_cm-1": [0, 230], "kinetic_energy_percent": {"Na": 47, "S": 34, "Fe": 19}}, {"branches": 8, "range_cm-1": [257, 276], "kinetic_energy_percent": {"S": 71, "Fe": 26}}, {"branches": 8, "range_cm-1": [287, 307], "kinetic_energy_percent": {"S": 67, "Fe": 31}}, {"branches": 16, "range_cm-1": [330, 386], "kinetic_energy_percent": {"S": 70, "Fe": 29}}], "zero_point_energy_meV_per_atom": 35.3, "vibrational_free_energy_meV_per_atom": {"50 K": 35, "100 K": 31, "200 K": 14, "298 K": -14, "600 K": -142, "1000 K": -370}, "vibrational_entropy_J_per_K_mol_atoms": {"50 K": 3.1, "100 K": 10.3, "200 K": 22.8, "298 K": 31.6, "600 K": 48.3, "1000 K": 60.8}, "isochoric_heat_capacity_J_per_K_mol_atoms": {"50 K": 6.5, "100 K": 14.4, "200 K": 21.0, "298 K": 23.0, "600 K": 24.4, "1000 K": 24.8}, "isochoric_specific_heat_at_298_K_J_per_g_K": 0.669, "mean_on_site_force_constant_N_per_m": {"Na": 30, "Fe": 170, "S": 111}, "rms_displacement_along_one_axis_at_298_K_Å": {"Na": 0.158, "Fe": 0.107, "S": 0.122}, "rms_displacement_along_one_axis_at_0_K_Å": {"Na": 0.077, "Fe": 0.047, "S": 0.058}, "rms_displacement_by_axis_at_298_K_Å": {"Na": {"a": 0.15, "b": 0.16, "c": 0.163}, "Fe": {"a": 0.108, "b": 0.097, "c": 0.116}, "S": {"a": 0.12, "b": 0.114, "c": 0.13}}}, "ground_state": {"method": "r²SCAN", "program": "dft", "energy_above_hull_meV_per_atom": 8, "magnetic_order": "antiferromagnetic"}, "notes_on_the_results": {"notes": ["The zone's boundary is listed only where a wave doubles the cell. The softest mode there has 43% of its kinetic energy on S, 29% on Fe and 28% on Na, and moves the atoms mostly along a. Na moves furthest.", "The forces are those of its calculated antiferromagnetic order at 0 K.", "The remaining notes are on the crystal's structure and ground state.", "The crystal lies 8 meV per atom above another structure of this formula, one from our own calculations in space group C2/c.", "Without a U, the gap in r²SCAN of a compound with moments on an open d shell can be several times too narrow."]}, "run_times": {"this_property": ["r²SCAN single point, 132 runs (spin-polarised): from 27 s (36 atoms, 32 k-points) to 5.6 min (72 atoms, 16 k-points) on 16 vCPUs, summing to 3.0 h.", "PBEsol+U single point, 2 runs (36 atoms, spin-polarised): 8 s (16 k-points) and 16 s (54 k-points) on 16 vCPUs (AMD EPYC).", "PBEsol+U relaxation (36 atoms, 16 k-points, spin-polarised, 5 steps): 16 s on 16 vCPUs (AMD EPYC).", "PBEsol+U single point with band energies, 2 runs (36 atoms, 54 k-points, spin-polarised): 46 s (bands at 60 k-points) and 70 s (bands at 17 k-points) on 16 vCPUs.", "PBEsol+U DFPT permittivity and Born charges with their ground state (36 atoms, 45 k-points, further k-points of its own for the field's response, spin-polarised): 2.9 min on 16 vCPUs (AMD EPYC).", "phonopy, phonon spectrum and thermal properties from given force constants (36 atoms): 7 s on 4 vCPUs (AMD EPYC).", "phonopy, phonon density of states from given force constants (36 atoms): 3 s on 4 vCPUs (AMD EPYC).", "phonopy, phonon dispersion from given force constants (36 atoms): 2 s on 4 vCPUs (AMD EPYC).", "Together these used 50 vCPU-hours."]}}